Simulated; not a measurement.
{"formula": "K3NpSn2Se6", "space_group": "C2/m", "property": "orbital make-up of the electronic states", "method": {"name": "r²SCAN+rVV10, with Löwdin's projections of the states", "program": "our DFT code", "known_error": "In our tests on 61 crystals, our DFT code and VASP agreed within 0.05 eV on a centre and 1 point on a share nine times in ten, but another choice of orbitals often changes a share by 10 to 60% of itself, and typically moves a centre by 0.1 eV, or by 0.3 for an early metal's d and 0.7 for a metal's p."}, "notes": ["Our DFT code projects the states on free atoms' orbitals, made orthogonal by Löwdin's method, and our own script averages over energy, so counts and shares are approximate.", "A shell's centre is the mean energy of the middle 80% of its filled states, over all its element's atoms, and its marks are the means around their 10% and 90% points. Its count includes its share of the bonds, so a formally empty shell has one too.", "In reality the 5f states of Np are much changed by spin–orbit coupling and by correlation, which are left out, so their figures are only a rough guide.", "Densities of states are of both spins, and are converged to about 5%, except beside narrow peaks and in dips. Those at the Fermi level are averaged over about 0.1 eV, so beside a steep edge they take in its tail.", "The empty d shell of K isn't projected on, though those of Ca, Sr and Ba are. So the other atoms' figures take in part of that weight, and can read up to about a fifth higher than they would beside one of those three.", "The rest of the states lies in shells that aren't named, such as most elements' outer s, or in no orbital, as between the atoms. Most metals' empty p shells aren't projected on, so their neighbours' counts and shares take in part of that weight.", "The d shell of Np is wide enough to take in part of the neighbours' states, so its weight in the filled states and at the Fermi level can be too high.", "These states are calculated without spin–orbit coupling, which would split Se 4p and Sn 5p.", "The remaining notes are on the crystal's structure and ground state.", "A partly filled 5f shell has several states in r²SCAN, and a calculation can end in one that is up to 0.1 eV per atom above the lowest, with another gap and another ranking of the magnetic orders.", "The ground state's moments on neptunium are the spins alone, without the orbital moments that spin–orbit coupling brings. The real moments on neptunium, and their order, may be quite different, or they may vanish.", "r²SCAN+rVV10 can give a metal moments that are too large, or that the real one lacks, and can choose the wrong order."], "structure": {"cell": {"a": 7.373, "b": 12.769, "c": 7.857, "beta": 108.15}, "sites": [["K", "2a", 0, 0, 0], ["K", "4g", 0, 0.3281, 0], ["Np", "2d", 0, 0.5, 0.5], ["Sn", "4h", 0, 0.1658, 0.5], ["Se", "4i", 0.2471, 0, 0.7075], ["Se", "8j", 0.2296, 0.3388, 0.7059]], "relaxed_in": "r²SCAN+rVV10", "starting_structure": "a calculated one from the Alexandria database"}, "values": {"filled_shells": {"K 3p": {"electrons_per_atom": 6.0, "centre_eV": -14.1, "lower_mark_eV": -14.2, "upper_mark_eV": -13.8}, "Np 6d": {"electrons_per_atom": 2.3, "centre_eV": null, "lower_mark_eV": null, "upper_mark_eV": -0.7}, "Np 5f": {"electrons_per_atom": 3.9, "centre_eV": -1.25, "lower_mark_eV": -2.1, "upper_mark_eV": -0.8}, "Sn 5s": {"electrons_per_atom": 1.8, "centre_eV": -5.66, "lower_mark_eV": -8.9, "upper_mark_eV": -0.4}, "Sn 5p": {"electrons_per_atom": 1.7, "centre_eV": null, "lower_mark_eV": null, "upper_mark_eV": -2.4}, "Se 4p": {"electrons_per_atom": 4.7, "centre_eV": -2.42, "lower_mark_eV": -4.3, "upper_mark_eV": -1.3}}, "states_at_the_fermi_level_per_eV_per_atom": 0.32, "mean_states_per_eV_per_atom_in_ranges_from_the_fermi_level": {"−1.5 to 0 eV": 0.4, "−0.3 to 0 eV": 0.3, "0 to 0.3 eV": 0.25, "0 to 1.5 eV": 0.3}, "shares_at_the_fermi_level_percent": {"Se 4p": 52, "Sn 5s": 25, "Np 5f": 14, "Np 6d": 4, "Sn 5p": 1, "the rest": 4}, "states_at_the_fermi_level_per_eV_per_atom_of_its_element": {"Np 6d": 0.15, "Np 5f": 0.53, "Sn 5s": 0.47, "Sn 5p": 0.019, "Se 4p": 0.33}}, "ground_state": {"method": "r²SCAN+rVV10", "program": "our DFT code", "energy_above_hull_meV_per_atom": 26, "magnetic_order": "antiferromagnetic"}, "notes_on_the_results": {"notes": ["Part of Np 6d lies far down, among the s bands, which pull its lower mark down to −12.6 eV, and can pull its centre too, which comes out at −4.14 eV, so neither is given as a value.", "Part of Sn 5p lies far down, among the s bands, which pull its lower mark down to −12.6 eV, and can pull its centre too, which comes out at −4.35 eV, so neither is given as a value.", "Energies are from the Fermi level, and states are counted down to −12 eV, or −17 for K 3p, Np 6d, Sn 5s, Sn 5p and Se 4p. A shell may have gaps between its marks, so its centre is a mean and needn't be a level. Weight in a distant band can pull a mark far out, and the centre too.", "Within 1.5 eV of the Fermi level the density of states, per eV and atom and averaged over about 0.1 eV, is highest (1.47) at the lower end of that range. Unaveraged, it is under 0.002, as in a gap or a very light band, from about +0.38 to +0.78 eV.", "The remaining notes are on the crystal's structure and ground state.", "The ground state's Fermi level lies about 0.4 eV below a gap of about 0.4 eV, with 2 holes between them for every 24 atoms. r²SCAN puts the filled 5f levels of neptunium too high and the empty ones too low, which can close a gap."]}, "run_times": {"this_property": ["Our DFT code, r²SCAN+rVV10 single point with density of states (24 atoms, 75 k-points, 540-point k-mesh for the density of states, spin-polarised): 2.6 min on 16 vCPUs (AMD EPYC)."]}}